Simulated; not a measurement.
{"series": "recombinative desorption, as the site changes (reaction: Cl* + H* → HCl(g); crystal: 4H-SiC; face: (000-1) with bilayer steps; cover of the other sites: H)", "what_changes": "the site", "about": "These values are gathered from the members' own records, and the series may have further members that aren't given here. A pair of members is compared in the methods that have both. The methods disagree on it if two put it in opposite orders, each by more than any stated margin, and it's otherwise too close to tell if one is within that margin. Signs are counted likewise. A percentage is null where the mean size is within the margin. Agreement between methods doesn't show that they're right.", "quantities": [{"quantity": "the barrier from the lowest earlier minimum on the surface to the saddle, in eV", "methods_and_checks": ["Plane-wave PAW DFT on slabs in the DFT code, with no zero-point terms. A learned potential proposed the structures, r²SCAN+rVV10 converged them, and any other method is a single point on those. This sort of step missed our check against measurements. Against 6 measured barriers to the desorption of H₂ from Si, Ge and diamond, and of HCl and HBr from Ge, with zero-point terms added and the lowest of our mechanisms for each, r²SCAN+rVV10 was off by 0.33 eV on average (15% of their mean size), and too high in 4. On the same structures the error was 0.34 eV (15%) in HSE06-D3(BJ), 0.43 eV (19%) in rev-vdW-DF2, 0.49 eV (21%) in RPBE. Of 8 differences over 0.3 eV between those cases, r²SCAN+rVV10 had the right sign in 8, and was off by 0.63 eV (39%) on average. Most of the references rest on desorption peaks with an assumed prefactor, and are uncertain by about 15%. The largest misses, on diamond, are each for one mechanism. RPBE has no dispersion term, so can put a state that dispersion binds, as it does a large adsorbed molecule, far too high. The methods' agreement is therefore also counted without it."], "members": [{"member": "at an atom of a step's edge and a top atom bonded to it (Si–Cl and C–H)", "note": "Its own record lists a doubt. Its saddle is very loose, or another motion's.", "r²SCAN+rVV10": 3.7, "HSE06-D3(BJ)": 3.74, "rev-vdW-DF2": 3.51, "RPBE": 3.34, "ωB97M-V": 3.75}, {"member": "at an atom of a step's edge and the lower terrace's nearest (Si–Cl and C–H)", "note": "Its own record lists a doubt. Its saddle is very loose, or another motion's.", "r²SCAN+rVV10": 4.18, "HSE06-D3(BJ)": 4.36, "rev-vdW-DF2": 4.03, "RPBE": 3.79}, {"member": "at two neighbouring atoms of a step's edge (Si–Cl and Si–H)", "note": "The path rises with no saddle."}], "agreement": {"margin": 0.03, "all methods but RPBE": {"on_each_member's_sign": {"agree": 2, "disagree": 0}, "on_each_pair's_order": {"agree": 1, "disagree": 0}}, "all methods": {"on_each_member's_sign": {"agree": 2, "disagree": 0}, "on_each_pair's_order": {"agree": 1, "disagree": 0}}, "HSE06-D3(BJ) against r²SCAN+rVV10": {"on_each_member's_sign": {"agree": 2, "disagree": 0}, "on_each_pair's_order": {"agree": 1, "disagree": 0}, "mean_difference": 0.11, "mean_absolute_difference_as_percent_of_the_mean_size": 2.8, "mean_absolute_difference_in_changes_between_members_as_percent_of_their_mean_size": 29.2}, "rev-vdW-DF2 against r²SCAN+rVV10": {"on_each_member's_sign": {"agree": 2, "disagree": 0}, "on_each_pair's_order": {"agree": 1, "disagree": 0}, "mean_difference": -0.17, "mean_absolute_difference_as_percent_of_the_mean_size": 4.3, "mean_absolute_difference_in_changes_between_members_as_percent_of_their_mean_size": 8.3}, "RPBE against r²SCAN+rVV10": {"on_each_member's_sign": {"agree": 2, "disagree": 0}, "on_each_pair's_order": {"agree": 1, "disagree": 0}, "mean_difference": -0.375, "mean_absolute_difference_as_percent_of_the_mean_size": 9.5, "mean_absolute_difference_in_changes_between_members_as_percent_of_their_mean_size": 6.2}}}, {"quantity": "the largest rise on the whole way from the reactants to the products, any desorption included, in eV", "methods_and_checks": ["Plane-wave PAW DFT on slabs in the DFT code, with no zero-point terms. A learned potential proposed the structures, r²SCAN+rVV10 converged them, and any other method is a single point on those. This sort of step missed our check against measurements. Against 6 measured barriers to the desorption of H₂ from Si, Ge and diamond, and of HCl and HBr from Ge, with zero-point terms added and the lowest of our mechanisms for each, r²SCAN+rVV10 was off by 0.33 eV on average (15% of their mean size), and too high in 4. On the same structures the error was 0.34 eV (15%) in HSE06-D3(BJ), 0.43 eV (19%) in rev-vdW-DF2, 0.49 eV (21%) in RPBE. Of 8 differences over 0.3 eV between those cases, r²SCAN+rVV10 had the right sign in 8, and was off by 0.63 eV (39%) on average. Most of the references rest on desorption peaks with an assumed prefactor, and are uncertain by about 15%. The largest misses, on diamond, are each for one mechanism. RPBE has no dispersion term, so can put a state that dispersion binds, as it does a large adsorbed molecule, far too high. The methods' agreement is therefore also counted without it."], "members": [{"member": "at an atom of a step's edge and a top atom bonded to it (Si–Cl and C–H)", "note": "Its own record lists a doubt.", "r²SCAN+rVV10": 3.96, "HSE06-D3(BJ)": 4.04, "rev-vdW-DF2": 3.74, "RPBE": 3.34, "ωB97M-V": 4.06}, {"member": "at an atom of a step's edge and the lower terrace's nearest (Si–Cl and C–H)", "note": "Its own record lists a doubt.", "r²SCAN+rVV10": 4.59, "HSE06-D3(BJ)": 4.81, "rev-vdW-DF2": 4.46, "RPBE": 3.9}, {"member": "at two neighbouring atoms of a step's edge (Si–Cl and Si–H)", "note": "No saddle was found. Its own record lists a doubt.", "r²SCAN+rVV10": 4.14, "HSE06-D3(BJ)": 4.32, "rev-vdW-DF2": 4.05, "RPBE": 3.45, "ωB97M-V": 4.63}], "agreement": {"margin": 0.03, "all methods but RPBE": {"on_each_member's_sign": {"agree": 3, "disagree": 0}, "on_each_pair's_order": {"agree": 3, "disagree": 0}}, "all methods": {"on_each_member's_sign": {"agree": 3, "disagree": 0}, "on_each_pair's_order": {"agree": 3, "disagree": 0}}, "HSE06-D3(BJ) against r²SCAN+rVV10": {"on_each_member's_sign": {"agree": 3, "disagree": 0}, "on_each_pair's_order": {"agree": 3, "disagree": 0}, "mean_difference": 0.16, "mean_absolute_difference_as_percent_of_the_mean_size": 3.8, "mean_absolute_difference_in_changes_between_members_as_percent_of_their_mean_size": 22.2}, "rev-vdW-DF2 against r²SCAN+rVV10": {"on_each_member's_sign": {"agree": 3, "disagree": 0}, "on_each_pair's_order": {"agree": 3, "disagree": 0}, "mean_difference": -0.147, "mean_absolute_difference_as_percent_of_the_mean_size": 3.5, "mean_absolute_difference_in_changes_between_members_as_percent_of_their_mean_size": 20.6}, "ωB97M-V against r²SCAN+rVV10": {"on_each_member's_sign": {"agree": 2, "disagree": 0}, "on_each_pair's_order": {"agree": 1, "disagree": 0}, "mean_difference": 0.295, "mean_absolute_difference_as_percent_of_the_mean_size": 7.3, "mean_absolute_difference_in_changes_between_members_as_percent_of_their_mean_size": 216.7}, "RPBE against r²SCAN+rVV10": {"on_each_member's_sign": {"agree": 3, "disagree": 0}, "on_each_pair's_order": {"agree": 3, "disagree": 0}, "mean_difference": -0.667, "mean_absolute_difference_as_percent_of_the_mean_size": 15.8, "mean_absolute_difference_in_changes_between_members_as_percent_of_their_mean_size": 11.1}}}, {"quantity": "the reaction energy, in eV", "methods_and_checks": ["Plane-wave PAW DFT on slabs in the DFT code, with no zero-point terms. A learned potential proposed the structures, r²SCAN+rVV10 converged them, and any other method is a single point on those. This sort of step missed our check against measurements. Against 6 measured barriers to the desorption of H₂ from Si, Ge and diamond, and of HCl and HBr from Ge, with zero-point terms added and the lowest of our mechanisms for each, r²SCAN+rVV10 was off by 0.33 eV on average (15% of their mean size), and too high in 4. On the same structures the error was 0.34 eV (15%) in HSE06-D3(BJ), 0.43 eV (19%) in rev-vdW-DF2, 0.49 eV (21%) in RPBE. Of 8 differences over 0.3 eV between those cases, r²SCAN+rVV10 had the right sign in 8, and was off by 0.63 eV (39%) on average. Most of the references rest on desorption peaks with an assumed prefactor, and are uncertain by about 15%. The largest misses, on diamond, are each for one mechanism. RPBE has no dispersion term, so can put a state that dispersion binds, as it does a large adsorbed molecule, far too high. The methods' agreement is therefore also counted without it."], "members": [{"member": "at an atom of a step's edge and a top atom bonded to it (Si–Cl and C–H)", "note": "Its own record lists a doubt.", "r²SCAN+rVV10": 3.96, "HSE06-D3(BJ)": 4.04, "rev-vdW-DF2": 3.74, "RPBE": 3.19, "ωB97M-V": 4.06}, {"member": "at an atom of a step's edge and the lower terrace's nearest (Si–Cl and C–H)", "note": "Its own record lists a doubt.", "r²SCAN+rVV10": 4.59, "HSE06-D3(BJ)": 4.81, "rev-vdW-DF2": 4.46, "RPBE": 3.9}, {"member": "at two neighbouring atoms of a step's edge (Si–Cl and Si–H)", "note": "Its own record lists a doubt.", "r²SCAN+rVV10": 4.14, "HSE06-D3(BJ)": 4.32, "rev-vdW-DF2": 4.05, "RPBE": 3.45, "ωB97M-V": 4.63}], "agreement": {"margin": 0.03, "all methods but RPBE": {"on_each_member's_sign": {"agree": 3, "disagree": 0}, "on_each_pair's_order": {"agree": 3, "disagree": 0}}, "all methods": {"on_each_member's_sign": {"agree": 3, "disagree": 0}, "on_each_pair's_order": {"agree": 3, "disagree": 0}}, "HSE06-D3(BJ) against r²SCAN+rVV10": {"on_each_member's_sign": {"agree": 3, "disagree": 0}, "on_each_pair's_order": {"agree": 3, "disagree": 0}, "mean_difference": 0.16, "mean_absolute_difference_as_percent_of_the_mean_size": 3.8, "mean_absolute_difference_in_changes_between_members_as_percent_of_their_mean_size": 22.2}, "rev-vdW-DF2 against r²SCAN+rVV10": {"on_each_member's_sign": {"agree": 3, "disagree": 0}, "on_each_pair's_order": {"agree": 3, "disagree": 0}, "mean_difference": -0.147, "mean_absolute_difference_as_percent_of_the_mean_size": 3.5, "mean_absolute_difference_in_changes_between_members_as_percent_of_their_mean_size": 20.6}, "ωB97M-V against r²SCAN+rVV10": {"on_each_member's_sign": {"agree": 2, "disagree": 0}, "on_each_pair's_order": {"agree": 1, "disagree": 0}, "mean_difference": 0.295, "mean_absolute_difference_as_percent_of_the_mean_size": 7.3, "mean_absolute_difference_in_changes_between_members_as_percent_of_their_mean_size": 216.7}, "RPBE against r²SCAN+rVV10": {"on_each_member's_sign": {"agree": 3, "disagree": 0}, "on_each_pair's_order": {"agree": 3, "disagree": 0}, "mean_difference": -0.717, "mean_absolute_difference_as_percent_of_the_mean_size": 16.9, "mean_absolute_difference_in_changes_between_members_as_percent_of_their_mean_size": 12.7}}}]}